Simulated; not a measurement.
{"formula": "MgInAlSe4", "space_group": "I-4", "property": "relaxed structure and formation energy", "method": {"name": "r²SCAN+rVV10", "program": "dft", "known_error": "On compounds with a large volume per atom in our tests, it missed measured formation enthalpies by 0.06 eV per atom and volumes by 1.7% on average. Its competing phases and elements may have used one too. Put on one zero, their energies agreed within 0.13 meV per atom in nine of ten, but about one magnetic run in fifty ended in another state."}, "notes": ["A learned potential took the relaxation's first steps, and DFT finished it. No distortion of lower symmetry was looked for, except any that an order of spins or orbitals brings, so the crystal may be unstable against one.", "The hull is built from a list of measured and predicted phases of these elements, in the same method. Most of those were relaxed by a learned potential and then loosely by DFT, which in a few left the potential's cell as it was.", "The formation energy is relative to hcp Mg, fcc In, fcc Al and trigonal Se.", "Our list of phases has no other structure of this formula, so none was compared.", "The gap in r²SCAN+rVV10 is typically 20 to 30% too narrow, by our tests."], "structure": {"cell": {"a": 5.88, "c": 10.892}, "sites": [["Mg", "2a", 0, 0, 0], ["In", "2b", 0, 0, 0.5], ["Al", "2c", 0, 0.5, 0.25], ["Se", "8g", 0.2483, 0.2485, 0.1409]], "relaxed_in": "r²SCAN+rVV10", "before_relaxation": {"source": "a calculated one from the Alexandria database", "space_group": "I-4", "cell": {"a": 5.984, "c": 11.027}, "sites": [["Mg", "2a", 0, 0, 0], ["In", "2b", 0, 0, 0.5], ["Al", "2c", 0, 0.5, 0.25], ["Se", "8g", 0.246, 0.2508, 0.1405]]}}, "values": {"formation_energy_eV_per_atom": -1.031, "energy_above_hull_meV_per_atom": 4, "cohesive_energy_eV_per_atom": 3.75, "band_gap_eV": 2.41, "gap_is_direct": false, "least_direct_gap_eV": 2.46, "density_g_per_cm3": 4.25, "volume_Å3_per_atom": 26.9, "magnetic_order": "none", "dimensions_of_bonding": 3, "is_polar": false, "nearest_neighbours_Å": {"Al–Se": 2.39, "Mg–Se": 2.57, "In–Se": 2.59}, "neighbours": {"Mg": "4 Se at 2.57 Å [MgSe₄ tetrahedron]", "In": "4 Se at 2.59 Å [InSe₄ tetrahedron]", "Al": "4 Se at 2.39 Å [AlSe₄ tetrahedron, angles 104 to 120°]", "Se": "1 Al at 2.39 Å, 1 Mg at 2.57 Å and 1 In at 2.59 Å"}, "lowest_mixture_of_other_formulas": [{"formula": "MgAl2Se4", "space_group": "I-4", "share_of_atoms": 0.5, "formation_energy_eV_per_atom": -1.151, "structure_is_by_analogy": true}, {"formula": "MgIn2Se4", "space_group": "P-1", "share_of_atoms": 0.5, "formation_energy_eV_per_atom": -0.918, "structure_is_from": "the Materials Project"}], "energy_above_that_mixture_meV_per_atom": 4}, "notes_on_the_results": {"notes": ["Through its 4 Se, Mg shares corners with 4 In and 4 Al. Through its 4 Se, In shares corners with 4 Mg and 4 Al. Through its 4 Se, Al shares corners with 4 Mg and 4 In.", "No moments survive from a start with parallel spins.", "The band gap is indirect, from a point near k = (0.49, 0.08, 0.05) to Γ. The least direct gap lies at Γ. Here k is in the reciprocal axes of the conventional cell."]}, "run_times": {"relaxation_and_ground_state": ["The learned potential PET-MAD, first guess at the structure, which DFT may not use (7 atoms): 14 s on 4 vCPUs (AMD EPYC).", "r²SCAN+rVV10 single point, 2 runs (7 atoms): 14 s (4×4×4 k-mesh, spin-polarised) and 14 s (200 k-points) on 4 vCPUs (AMD EPYC).", "r²SCAN+rVV10 relaxation (7 atoms, 4×4×4 k-mesh, 5 steps): 15 s on 4 vCPUs (AMD EPYC).", "r²SCAN+rVV10 single point with band energies, 3 runs (7 atoms, 4×4×4 k-mesh): from 9 s (bands at 15 k-points) to 17 s (bands at 62 k-points) on 4 vCPUs (AMD EPYC), summing to 40 s.", "Together these used 6.5 vCPU-minutes."]}}